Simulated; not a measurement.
{"formula": "CaCrP2O7", "space_group": "P-1", "property": "refractive index and optical absorption", "method": {"name": "r²SCAN+U by independent particles, moved to HSE06's gap, without excitons, local fields, phonons or spin–orbit coupling", "program": "dft", "known_error": "We have no test on magnets, and in our tests on 54 other crystals with direct gaps over 1.2 eV, it missed the refractive index measured below the gap by 3% on average."}, "notes": ["In a magnet one shift for all transitions is crude, and those within an ion's own shell, which colour many such crystals, are missing.", "The onsets share the error of HSE06's gap. In our tests on 44 magnetic insulators of 3d metals, HSE06 missed the measured gap, mostly an edge of absorption, by 0.7 eV on average, and was usually too wide.", "The remaining notes are on the crystal's structure and ground state.", "In our tests on oxides, the gap in r²SCAN with a U missed measured ones by 0.5 eV on average, and was about as often too wide as too narrow.", "r²SCAN+U can choose the wrong magnetic order, or give one to a crystal that really has none."], "structure": {"cell": {"a": 6.239, "b": 6.467, "c": 7.06, "alpha": 82.68, "beta": 88.43, "gamma": 68.1}, "sites": [["Ca", "2i", 0.2151, 0.2638, 0.3826], ["Cr", "2i", 0.231, 0.8853, 0.8359], ["P", "2i", 0.2639, 0.7747, 0.374], ["P", "2i", 0.332, 0.3491, 0.8821], ["O", "2i", 0.103, 0.9881, 0.2536], ["O", "2i", 0.1459, 0.6206, 0.4586], ["O", "2i", 0.1639, 0.591, 0.8712], ["O", "2i", 0.2476, 0.1985, 0.7831], ["O", "2i", 0.3867, 0.8497, 0.5187], ["O", "2i", 0.4257, 0.2486, 0.0851], ["O", "2i", 0.4479, 0.6308, 0.2345]], "relaxed_in": "r²SCAN+U (U = 1 eV on Cr)", "starting_structure": "a measured one from the Crystallography Open Database"}, "values": {"refractive_index_at_long_wavelengths": 1.66, "electronic_permittivity": 2.76, "refractive_index_at_589_nm": 1.68, "refractive_index_at_589_nm_by_polarisation": {"at 39° from c": 1.66, "at 47° from a": 1.67, "at 13° from b": 1.69}, "birefringence_at_long_wavelengths": 0.031, "birefringence_at_589_nm": 0.032, "abbe_number": 70, "onset_of_direct_absorption_at_1_per_μm_eV": 4.6, "onset_above_band_gap_eV": 0.12, "onset_of_direct_absorption_at_10_per_μm_eV": 7.07, "direct_absorption_at_589_nm_per_μm": 0, "efficiency_of_an_ideal_solar_cell_0.5_μm_thick_by_direct_absorption_percent": 0.0}, "ground_state": {"method": "r²SCAN+U", "program": "dft", "energy_above_hull_meV_per_atom": 15, "magnetic_order": "antiferromagnetic"}, "notes_on_the_results": {"notes": ["Every transition is moved up by 1.84 eV, which makes the least direct gap 4.51 eV, as in HSE06. The band gap in HSE06 is 4.48 eV, and without phonons nothing is absorbed between the two.", "The transition across r²SCAN+U's least direct gap is forbidden or nearly so: its Kane energy 2|p|²/m is under 0.01 eV. No transition at that point up to 3.0 eV higher has a mean Kane energy of 1 eV.", "Some polarisation reaches 1 per μm at 4.52 eV, and each has done so by 6.50 eV. But they don't all reach it at once until 6.98 eV.", "Up to 12 eV, the mean ε₂, smoothed, has peaks of 0.34 at 6.4 eV and 0.70 at 7.8 eV."]}, "run_times": {"this_property": ["HSE06 single point with band energies (44 atoms, 18 k-points, bands at 1 k-point, spin-polarised): 11 min on 32 vCPUs (Intel Xeon).", "r²SCAN+U single point with independent-particle optics, 2 runs (44 atoms, 84 k-points, spin-polarised): 1.9 min (1 k-point for the optics, 105 empty bands) and 21 min (159 empty bands) on 16 vCPUs (AMD EPYC).", "Together these used 12 vCPU-hours."]}}